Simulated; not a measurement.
{"formula": "La2Ni4Sn3Ge", "space_group": "P-4m2", "property": "relaxed structure and formation energy", "method": {"name": "r²SCAN", "program": "dft", "known_error": "On alloys and other crystals with few anions or none in our tests, it missed measured formation enthalpies by 0.05 eV per atom and volumes by 1.5% on average. Its competing phases and elements may have used any of our builds. Put on one zero, their energies agreed within 0.13 meV per atom in nine of ten, but about one magnetic run in fifty ended in another state."}, "notes": ["A learned potential took the relaxation's first steps, and DFT finished it. No distortion of lower symmetry was looked for, except any that an order of spins or orbitals brings, so the crystal may be unstable against one.", "The values with spin–orbit coupling rest on a further run, with no atom moved. All the others leave it out.", "The hull is built from a list of measured and predicted phases of these elements, in the same method. Most of those were relaxed by a learned potential and then loosely by DFT, which in a few left the potential's cell as it was.", "In our tests the cohesive energies of 22 transition metals missed by 0.4 eV per atom on average, and a compound carries its elements' errors in proportion.", "The states at the Fermi level are averaged over about 0.1 eV.", "A label such as Ni1 counts that element's sites, in the structure's order.", "Our list of phases has no other structure of this formula, so none was compared.", "r²SCAN puts grey tin, the reference for Sn, about 0.1 eV per atom too far below white tin, the metal (against the real difference in Mehl et al., arXiv:2010.07168). So a metal's formation energy can be about 0.1 eV too high for each Sn atom, as our fit to measured intermetallics also finds, with a wide scatter. That changes its energy above the hull only where elemental Sn is a competing phase."], "values": {"formation_energy_eV_per_atom": -0.577, "energy_above_hull_meV_per_atom": 33, "cohesive_energy_eV_per_atom": 4.59, "band_gap_eV": 0.0, "states_at_fermi_level_per_eV_per_atom": 0.65, "unenhanced_sommerfeld_coefficient_mJ_per_K2_per_mol_of_atoms": 1.53, "density_g_per_cm3": 7.99, "volume_Å3_per_atom": 19.57, "magnetic_order": "none", "formation_energy_with_spin_orbit_eV_per_atom": -0.577, "band_gap_with_spin_orbit_eV": 0.0, "states_at_fermi_level_with_spin_orbit_per_eV_per_atom": 0.65, "dimensions_of_bonding": 3, "is_polar": false, "nearest_neighbours_Å": {"Ni–Ge": 2.5, "Ni–Sn": 2.5, "La–Ni": 3.34}, "neighbours": {"La": "8 Ni (4 at 3.34 and 4 at 3.40 Å), 6 Sn at 3.35 Å and 2 Ge at 3.35 Å [1 more Sn at 3.78 Å]", "Ni1 and Ni2": "4 Sn at 2.55 Å, 4 Ni at 3.12 Å and 4 La at 3.34 Å", "Ni3": "3 Sn (2 at 2.50 and 1 at 2.56 Å), 2 Ge at 2.50 Å and 4 La at 3.40 Å", "Sn1": "4 Ni at 2.50 Å, 4 Ge at 3.12 Å and 4 La at 3.35 Å", "Sn2": "5 Ni (4 at 2.55 and 1 at 2.56 Å) and 4 La at 3.35 Å [1 more La at 3.78 Å]", "Ge": "4 Ni at 2.50 Å, 4 Sn at 3.12 Å and 4 La at 3.35 Å"}, "lowest_mixture_of_other_formulas": [{"formula": "LaNi2SnGe", "space_group": "P4/nmm", "share_of_atoms": 0.5, "formation_energy_eV_per_atom": -0.641, "structure_is_from": "OQMD"}, {"formula": "LaNi2Sn2", "space_group": "P2_1/m", "share_of_atoms": 0.5, "formation_energy_eV_per_atom": -0.578, "structure_is_from": "OQMD"}], "energy_above_that_mixture_meV_per_atom": 33}, "structure": {"cell": {"a": 4.415, "c": 10.041}, "sites": [["La", "2g", 0, 0.5, 0.2492], ["Ni", "1a", 0, 0, 0], ["Ni", "1b", 0.5, 0.5, 0], ["Ni", "2g", 0, 0.5, 0.6175], ["Sn", "1c", 0.5, 0.5, 0.5], ["Sn", "2g", 0, 0.5, 0.8729], ["Ge", "1d", 0, 0, 0.5]], "relaxed_in": "r²SCAN", "before_relaxation": {"source": "a calculated one from the Alexandria database", "space_group": "P-4m2", "cell": {"a": 4.443, "c": 10.103}, "sites": [["La", "2g", 0, 0.5, 0.2494], ["Ni", "1a", 0, 0, 0], ["Ni", "1b", 0.5, 0.5, 0], ["Ni", "2g", 0, 0.5, 0.6191], ["Sn", "1c", 0.5, 0.5, 0.5], ["Sn", "2g", 0, 0.5, 0.8723], ["Ge", "1d", 0, 0, 0.5]]}}, "notes_on_the_results": {"notes": ["The formation energy is relative to double hcp La, ferromagnetic fcc Ni, grey Sn and diamond Ge.", "No lower state came from starting with parallel or opposed spins."]}, "run_times": {"relaxation_and_ground_state": ["The learned potential PET-OMat, first guess at the structure, which DFT may not use (10 atoms): 10 s on 4 vCPUs (AMD EPYC).", "r²SCAN single point, 9 runs (10 atoms): from 16 s (192 k-points, light settings) to 32 s (192 k-points, spin-polarised, light settings) on 4 vCPUs (AMD EPYC), summing to 3.6 min.", "r²SCAN single point, 3 runs (20 atoms, spin-polarised, light settings): from 23 s (98 k-points) to 54 s (128 k-points) on 16 vCPUs (AMD EPYC), summing to 1.8 min.", "r²SCAN relaxation (10 atoms, 196 k-points, 4 steps): 27 s on 4 vCPUs (AMD EPYC).", "r²SCAN single point with band energies (10 atoms, 256 k-points, bands at 115 k-points): 17 s on 16 vCPUs (AMD EPYC).", "r²SCAN single point with density of states (10 atoms, 147 k-points, 1,176-point k-mesh for the density of states): 11 s on 16 vCPUs (AMD EPYC).", "r²SCAN+SOC single point with density of states (10 atoms, 147 k-points, 1,176-point k-mesh for the density of states): 43 s on 16 vCPUs (AMD EPYC).", "Together these used 65 vCPU-minutes."]}}